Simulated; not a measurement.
{"formula": "Rb2S3", "space_group": "Cmc2_1", "property": "surface energy and band edges", "of": {"face": "(0 1 0)", "termination": "S, with 2 S at 0.45 Å beneath it as cut"}, "method": {"name": "r²SCAN+rVV10 on a slab, with HSE06 for the band edges that are marked so", "program": "dft", "known_error": "In our tests on ten faces, ionisation energies were on average 0.4 eV off in HSE06 and 0.8 in r²SCAN, and up to 1.1 and 1.7 too low (MgO), and seven faces' affinities 0.3 and 0.4 eV off on average, and up to 0.9 and 1.2; the surface energy is untested."}, "notes": ["The band edges are the crystal's own, and leave out the face's states in the gap.", "The cut breaks 21.2 Rb–S (3.30 to 4.08 Å) bonds per nm², for the two new faces together.", "The slab is bare and stoichiometric. A learned potential (PET-OMat) chose its cut and starting positions, from which r²SCAN+rVV10 relaxed it, with its middle held. A reconstruction may have been missed.", "The remaining notes are on the crystal's structure and ground state.", "The gap in r²SCAN+rVV10 is typically 20 to 30% too narrow, by our tests."], "caution": "The crystal's structure or ground state is in some doubt; see the notes after the results.", "structure": {"cell": {"a": 7.449, "b": 10.387, "c": 7.616}, "sites": [["Rb", "4a", 0, 0.0733, 0], ["Rb", "4a", 0, 0.3957, 0.2258], ["S", "4a", 0, 0.2949, 0.6869], ["S", "8b", 0.2248, 0.3383, 0.8406]], "relaxed_in": "r²SCAN+rVV10", "starting_structure": "a measured one from the Crystallography Open Database", "slab": {"atoms": 40, "thickness_A": 20.8, "surface_cell": {"a": 7.45, "b": 7.62, "gamma": 90.0}}}, "values": {"surface_energy_J_per_m2": 0.39, "ionisation_energy_eV": 4.73, "electron_affinity_eV": 3.15, "ionisation_energy_hse06_eV": 5.18, "electron_affinity_hse06_eV": 2.79, "gap_at_face_eV": 1.03, "filled_surface_states_above_valence_top_eV": 0.55, "tensile_surface_stress_averaged_over_directions_N_per_m": 0.0, "outer_atoms_move_out_from_slab_middle_A": {"S": -0.02}}, "ground_state": {"method": "r²SCAN+rVV10", "program": "dft", "energy_above_hull_meV_per_atom": 0, "magnetic_order": "none"}, "notes_on_the_results": {"notes": ["Another cut of this face gives 0.37 J/m².", "The remaining notes are on the crystal's structure and ground state.", "Learned potentials relaxed some other structures of this formula and put them higher, and DFT didn't calculate them, so one may still be lower."]}, "run_times": {"this_property": ["The learned potential PET-OMat, first guess at the structure, which DFT may not use (10 atoms): 10 s on 4 vCPUs (AMD EPYC).", "The learned potential PET-OMat, screening and relaxations of candidate slabs, 5 runs (at most 128 atoms): from 50 s (1 face) to 4.0 min (15 faces) on 16 vCPUs (Intel Xeon), summing to 8.6 min.", "r²SCAN+rVV10 single point, 17 runs: from 7 s (20 atoms, 32 k-points) to 12 min (100 atoms, 30 k-points, cell with vacuum) on 16 vCPUs, summing to 28 min.", "r²SCAN+rVV10 single point, 5 runs: from 9 s (10 atoms, 45 k-points) to 37 s (30 atoms, 4 k-points, cell with vacuum) on 4 vCPUs (Intel Xeon), summing to 1.9 min.", "r²SCAN+rVV10 single point (20 atoms, 405 k-points): 4 s on one H100 GPU.", "r²SCAN+rVV10 single point, 4 runs: from 7 s (10 atoms, 48 k-points) to 34 s (30 atoms, 12 k-points, cell with vacuum) on 4 vCPUs, summing to 63 s.", "r²SCAN+rVV10 relaxation in a fixed cell (30 atoms, 9 k-points, cell with vacuum, 5 steps): 48 s on 4 vCPUs (AMD EPYC 9R45).", "r²SCAN+rVV10 relaxation in a fixed cell, 5 runs (9 k-points, cell with vacuum): from 14 s (40 atoms, 4 steps) to 29 s (30 atoms, 6 steps) on 16 vCPUs, summing to 2.0 min.", "r²SCAN+rVV10 single point with band energies, 3 runs (40 atoms, bands at 16 k-points, cell with vacuum): from 35 s (9 k-points) to 60 s (12 k-points) on 16 vCPUs, summing to 2.3 min.", "r²SCAN+rVV10 single point with band energies, 2 runs (10 atoms, bands at 1 k-point): 8 s (36 k-points) and 9 s (45 k-points) on 4 vCPUs (Intel Xeon).", "HSE06 single point with band energies (10 atoms, 45 k-points, bands at 3 k-points): 19 s on 16 vCPUs (Intel Xeon).", "HSE06 single point, 3 runs (30 atoms, 4 k-points, cell with vacuum): 39 to 66 s each on 16 vCPUs, summing to 2.4 min.", "Together these used 12 vCPU-hours and 4 s of an H100.", "These runs were for 8 cuts of its faces together."]}}